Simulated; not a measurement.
{"formula": "SnO2", "space_group": "Pnma", "property": "Bader charges", "method": {"name": "r²SCAN, with Bader's analysis of the density", "program": "our DFT code", "known_error": "In our tests on over 100 crystals, our DFT code's and VASP's mean charges of an element differed by 0.01 e in the median, and by about 0.3 e at most, in perchlorates, where our DFT code's match a calculation with all the electrons."}, "notes": ["A Bader charge is not an oxidation state: in a salt it's usually smaller, and in an alloy it also counts how the atoms share the space.", "Our own script averages the atoms' charges, and gives any maximum of the density on a bond between two like atoms of a non-metal or metalloid to those atoms.", "The values leave out spin–orbit coupling.", "The remaining notes are on the crystal's structure and ground state.", "The gap of an oxide of Zn, Cd, In or tetravalent Sn in r²SCAN is often half the real one."], "values": {"mean_charges_e": {"Sn": 2.57, "O": -1.29}, "mean_basin_volumes_Å3": {"Sn": 10.3, "O": 15.0}}, "structure": {"cell": {"a": 9.169, "b": 3.186, "c": 11.218}, "sites": [["Sn", "4c", 0.0593, 0.25, 0.1148], ["Sn", "4c", 0.0798, 0.25, 0.6058], ["O", "4c", 0.0752, 0.25, 0.9272], ["O", "4c", 0.2986, 0.25, 0.6481], ["O", "4c", 0.3838, 0.25, 0.9913], ["O", "4c", 0.4774, 0.25, 0.2148]], "relaxed_in": "r²SCAN", "starting_structure": "a calculated one from the Materials Project"}, "ground_state": {"method": "r²SCAN", "program": "our DFT code", "energy_above_hull_meV_per_atom": 123, "magnetic_order": "none"}, "notes_on_the_results": {"notes": ["The remaining notes are on the crystal's structure and ground state.", "The crystal lies 123 meV per atom above another structure of this formula, one from the Materials Project in space group P4_2/mnm."]}, "run_times": {"this_property": ["Our DFT code, r²SCAN single point with Bader charges (24 atoms, 120 k-points): 64 s on 4 vCPUs (Intel Xeon)."]}}